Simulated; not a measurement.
{"formula": "Mg13Al16", "space_group": "I-43m", "property": "Bader charges", "method": {"name": "r²SCAN, with Bader's analysis of the density", "program": "our DFT code", "known_error": "In our tests on over 100 crystals, our DFT code's and VASP's mean charges of an element differed by 0.01 e in the median, and by about 0.3 e at most, in perchlorates, where our DFT code's match a calculation with all the electrons."}, "notes": ["Sites are numbered by element in the order of the structure's list, and are given only where an element's atoms differ by 0.05 e or more.", "A Bader charge is not an oxidation state: in a salt it's usually smaller, and in an alloy it also counts how the atoms share the space.", "Our own script averages the atoms' charges, and gives any maximum of the density on a bond between two like atoms of a non-metal or metalloid to those atoms.", "Electrons between the atoms, as in an electride, count as an atom's unless the density has a maximum there."], "values": {"mean_charges_e": {"Mg": 1.43, "Al": -1.16}, "charges_of_unlike_sites_e": {"Mg1": 1.56, "Mg2": 1.42, "Al1": -0.51, "Al2": -1.38}, "mean_basin_volumes_Å3": {"Mg": 7.6, "Al": 28.6}}, "structure": {"cell": {"a": 10.359}, "sites": [["Mg", "2a", 0, 0, 0], ["Mg", "24g", 0.1415, 0.1415, 0.4486], ["Al", "8c", 0.162, 0.162, 0.162], ["Al", "24g", 0.0902, 0.0902, 0.7248]], "relaxed_in": "r²SCAN", "starting_structure": "a calculated one from the Alexandria database"}, "ground_state": {"method": "r²SCAN", "program": "our DFT code", "energy_above_hull_meV_per_atom": 45, "magnetic_order": "none"}, "run_times": {"this_property": ["Our DFT code, r²SCAN single point with Bader charges (29 atoms, 6×6×6 k-mesh): 19 s on 16 vCPUs (AMD EPYC)."]}}